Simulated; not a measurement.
{"formula": "C8H4F4N2O4", "space_group": "C2/c", "property": "spin–orbit splittings at the band edges", "method": {"name": "r²SCAN with spin–orbit coupling", "program": "dft", "known_error": "In our tests on 11 semiconductors with no atom heavier than tellurium, r²SCAN's split-off energies were typically 5% under the measured ones (in Carrier and Wei, arXiv:cond-mat/0403409), while its gaps are usually too narrow, and its spin splittings have had only one test against measurement (Sakano et al., arXiv:1205.3005)."}, "notes": ["The bands, and so the gap, were made self-consistent with spin–orbit coupling, with no atom moved.", "The crystal has an inversion, which with time reversal keeps every level twofold, so no band's spins are split.", "Coordinates of k are in the reciprocal axes of the conventional cell.", "The remaining notes are on the crystal's structure and ground state.", "In a crystal of molecules, the gap in r²SCAN+rVV10 was typically 35 to 45% narrower than by G₀W₀ in our tests."], "values": {"r²SCAN_gap_without_the_coupling_eV": 2.79, "r²SCAN_gap_with_the_coupling_eV": 2.79, "valence_top_at": "near k = (0.04, 0.46, 0)", "conduction_bottom_at": "zone-boundary point k = (1, 0, 0)", "valence_spin_splitting_meV": 0, "valence_spin_splitting_coefficient_α_eV_Å": 0, "conduction_spin_splitting_meV": 0, "conduction_spin_splitting_coefficient_α_eV_Å": 0}, "structure": {"cell": {"a": 17.554, "b": 6.97, "c": 8.366, "beta": 118.35}, "sites": [["C", "8f", 0.0117, 0.1846, 0.4599], ["C", "8f", 0.0703, 0.1315, 0.0699], ["C", "8f", 0.0799, 0.0562, 0.5267], ["C", "8f", 0.1444, 0.267, 0.1426], ["H", "8f", 0.1348, 0.3905, 0.2112], ["H", "8f", 0.2054, 0.1977, 0.234], ["O", "8f", 0.1092, 0.3157, 0.8354], ["O", "8f", 0.2223, 0.4582, 0.0427], ["N", "8f", 0.1594, 0.3534, 0.9931], ["F", "8f", 0.027, 0.3638, 0.4265], ["F", "8f", 0.1565, 0.1164, 0.5491]], "relaxed_in": "r²SCAN+rVV10", "starting_structure": "a measured one from the Crystallography Open Database"}, "ground_state": {"method": "r²SCAN+rVV10", "program": "dft", "energy_above_hull_meV_per_atom": 535, "magnetic_order": "none"}, "notes_on_the_results": {"notes": ["Without the coupling, neither edge is a threefold level that lies clear of the other bands, so no split-off energy is given.", "The remaining notes are on the crystal's structure and ground state.", "Its volume ends 7% smaller than in the measured structure from which it began. The calculation leaves out thermal and zero-point expansion."]}, "run_times": {"this_property": ["r²SCAN single point (44 atoms, 24 k-points): 13 s on 4 vCPUs (AMD EPYC).", "r²SCAN single point (44 atoms, 96 k-points): 13 s on 16 vCPUs (AMD EPYC).", "r²SCAN single point with band energies, 2 runs (44 atoms, 24 k-points): 9 s (bands at 28 k-points) and 17 s (bands at 65 k-points) on 16 vCPUs (AMD EPYC).", "r²SCAN+SOC single point with band energies (44 atoms, 24 k-points, with a search for the band edges over many further k-points): 25 s on 16 vCPUs (AMD EPYC).", "Together these used 18 vCPU-minutes."]}}